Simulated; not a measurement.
{"series": "Guests making the same hops into vacancies of amorphous WSi₂, in which only the guest changes", "guest": "V", "host": "amorphous WSi₂", "what": "One V atom on a site of W, hopping into a vacancy of that site's element beside it. A real glass needn't diffuse by vacancies, which can close up, above all when it's warm.", "method": "Plane-wave PAW DFT in our DFT code, in neutral cells at the host's own lattice, with a Gaussian smearing of 0.1 eV and no vibrational terms. r²SCAN relaxed the atoms to about 0.025 eV/Å, and ran climbing-image elastic bands to 0.06, at the one k-point (¼, ¼, ¼) and without the program's default test that a top has only one unstable direction. Its energies are single points with a search for lower electronic states, on a shifted 2×2×2 mesh, with a smooth cutoff centred on 510 eV, and are extrapolated to no smearing. PBEsol and RPBE have the same structures, scaled to the host's volume in that functional, with no relaxation or search of their own, so a very low barrier can come out negative. They start from r²SCAN's state, or for a foreign guest from V to Ni afresh, with a moment on it.", "search": "The learned potential PET-MAD-S 1.6 tried 24 random vacancies, each with up to three of its nearest like atoms. 23 stayed open at both ends of a hop with a barrier, and each took its easiest such hop. r²SCAN ran 12 of them for the host's own atom, and these are among those that it confirmed. So they aren't a fair sample of all its sites, and probably favour that atom over a guest. A guest starts from that atom's band. The potential also relaxed three bowed paths for it, and r²SCAN ran the lowest that went another way, if that was about as low. Other neighbours' hops, and the vacancy's way back round the guest, weren't tried.", "definitions": "The substitution energy is that of exchanging a host atom for the guest, with both elements as reservoirs. It and the binding count from any lower state to which the host relaxed once its atom was put back (host_settled_by_eV). A vacancy's formation energy is against its own element too. The binding is positive where the guest makes the vacancy cheaper to form. The barrier is the path's top over its start. The activation over the host's own atom is the guest's barrier, less that atom's on the same hop and less the binding. An element's reference is its crystal, relaxed in each functional: body-centred cubic V; body-centred cubic W. A rate is (kT/h) exp(−barrier/kT), with that prefactor assumed, for a guest that is already at the start. It ignores the hop back, and so is no rate of diffusion. Neighbours lie within 0.45 Å of the sum of the two covalent radii. Charges and volumes are Bader's, and are null where the program warned of unstable basins at or beside the guest, and for Be, whose charges proved erratic. Moments are Hirshfeld's, and in a host that is otherwise no magnet a small one on the cell alone may be an artefact. atoms_near lists those within 3.6 Å of the guest, by their x, y and z from it in Å. band is at the one k-point, and gives each image's distance of the guest from its start in Å, and its energy in eV. Of the other bands, an unfinished one was usually stopped as too high, so its top is no saddle, and one to no well ends under 0.05 eV below its top. band's_warnings are the program's own codes. estimated_change_at_a_relaxed_volume_eV comes from the pressures and the bulk modulus, and isn't included in any value.", "lab_check": "This sort of host hasn't been checked. In metallic glasses, changes between guests in the main method's mean activation over the host's own atom missed those in measured activation energies of diffusion by 105% of their size.", "known_errors": "Sites differ, and one guest's barriers in one host scatter by a median 60% of their mean. A missed path leaves a barrier too high. Twice as many bowed paths from another seed moved 48 barriers by a mean of 0.000 eV (0.0% of their mean size). Going from the one k-point to the mesh moved 1309 barriers of voids and vacancies by a mean of 0.05 eV (5% of their mean size), and a 3×3×3 mesh then moved 16 voids' barriers by a mean of 0.02 eV (1% of their mean size). VASP's r²SCAN, on the same structures, differed from 23 barriers by a mean of 0.005 eV (0.5% of their mean size). The test of a top's order left 13 voids' barriers unchanged, 12 of them in metallic glasses. Three more, in trial cells of nitrides, gave no comparison, as the repeat found a lower start. No larger cell was tried.", "the_host": {"cells": "3 periodic cells with no surface, chosen from four or five for a low energy and no strong Bragg peak, though so small a cell can be partly ordered or demixed. Learned potentials quenched them from the melt (NEP89, under 1 GPa, at about 2 and 10 K/ps). The learned PET-MAD-S 1.6 annealed each briefly and kept whichever of 580 or more local disturbances, swaps of unlike atoms among them, lowered it, and r²SCAN relaxed it to about zero stress. Such a glass can still settle further, and a deposited film can be more porous, less pure or crystalline.", "atoms_in_a_cell": {"Si": 72, "W": 36}, "in_r²SCAN_without_spin": {"density_g_cm3": 9.02, "one_cell's_rough_bulk_modulus_GPa": 180, "states_at_the_Fermi_level_per_eV_and_atom": 0.32, "mean_Bader_charges_e": {"Si": -0.1, "W": 0.2}}}, "over_the_hops": {"on_W_sites": {"substitution_energy_eV": {"count": 4, "mean": {"r²SCAN": -0.77, "PBEsol": -0.7, "RPBE": -0.7}, "r²SCAN's_range": [-1.02, -0.58], "r²SCAN's_standard_error": 0.1, "methods'_agreement_beyond_0.05_eV": {"on_each_member's_sign": {"agree": 4, "disagree": 0}, "on_each_pair's_order": {"agree": 5, "disagree": 0, "too_close_to_tell": 1}}}, "binding_to_the_vacancy_eV": {"count": 4, "mean": {"r²SCAN": -0.14, "PBEsol": -0.12, "RPBE": -0.12}, "r²SCAN's_range": [-0.22, -0.06], "r²SCAN's_standard_error": 0.04, "methods'_agreement_beyond_0.05_eV": {"on_each_member's_sign": {"agree": 3, "disagree": 0, "too_close_to_tell": 1}, "on_each_pair's_order": {"agree": 4, "disagree": 0, "too_close_to_tell": 2}}}, "barrier_eV": {"count": 4, "mean": {"r²SCAN": 1.79, "PBEsol": 2.02, "RPBE": 1.83}, "r²SCAN's_range": [1.11, 2.28], "r²SCAN's_standard_error": 0.25, "methods'_agreement_beyond_0.05_eV": {"on_each_member's_sign": {"agree": 4, "disagree": 0}, "on_each_pair's_order": {"agree": 5, "disagree": 0, "too_close_to_tell": 1}}}, "activation_over_the_host's_own_atom_eV": {"count": 4, "mean": {"r²SCAN": -0.42, "PBEsol": -0.21, "RPBE": -0.29}, "r²SCAN's_range": [-0.78, -0.1], "r²SCAN's_standard_error": 0.16, "methods'_agreement_beyond_0.05_eV": {"on_each_member's_sign": {"agree": 3, "disagree": 1}, "on_each_pair's_order": {"agree": 5, "disagree": 1}}}}}, "hops": [{"hop": 1, "cell": 1, "between_sites_of": "W", "barrier_eV": {"r²SCAN": 2.28, "PBEsol": 2.47, "RPBE": 2.31}, "end_over_start_eV": {"r²SCAN": 1.28, "PBEsol": 1.26, "RPBE": 1.22}, "substitution_energy_eV": {"r²SCAN": -0.58, "PBEsol": -0.55, "RPBE": -0.55}, "binding_to_the_vacancy_eV": {"r²SCAN": -0.22, "PBEsol": -0.13, "RPBE": -0.16}, "activation_over_the_host's_own_atom_eV": {"r²SCAN": -0.59, "PBEsol": -0.27, "RPBE": -0.38}, "barrier_of_the_host's_own_atom_eV": {"r²SCAN": 3.1, "PBEsol": 2.87, "RPBE": 2.85}, "vacancy's_formation_energy_with_no_guest_eV": {"PBEsol": 0.67, "RPBE": 0.39}, "log10_of_the_hop's_rate_per_s": {"100 °C": {"r²SCAN": -17.9, "PBEsol": -20.4, "RPBE": -18.4, "spread": 2.5}, "400 °C": {"r²SCAN": -3.9, "PBEsol": -5.3, "RPBE": -4.2, "spread": 1.4}}, "in_r²SCAN": {"with_no_vacancy": {"distance_from_the_site_Å": 0.1, "neighbours": {"Si": {"count": 9, "shortest_Å": 2.36, "mean_Å": 2.54}, "W": {"count": 2, "shortest_Å": 2.84, "mean_Å": 3.12}}, "charge_e": 0.86, "volume_Å³": 9.8, "moment_μB": 0.0}, "at_the_start": {"neighbours": {"Si": {"count": 9, "shortest_Å": 2.35, "mean_Å": 2.52}, "W": {"count": 1, "shortest_Å": 3.38, "mean_Å": 3.38}}, "charge_e": 0.82, "volume_Å³": 10.2, "moment_μB": 0.0, "atoms_near": "Si -0.93 1.90 1.03; Si -0.49 -2.16 -0.97; Si -0.47 0.42 -2.39; Si -1.22 -0.93 1.98; Si 0.70 2.14 -1.14; Si -2.32 0.62 -0.77; Si 2.03 0.62 1.43; Si 1.05 -1.95 1.29; Si 2.47 0.51 -1.17; W -2.94 -1.65 0.21"}, "at_the_top": {"neighbours": {"Si": {"count": 8, "shortest_Å": 2.42, "mean_Å": 2.68}}, "charge_e": 0.94, "volume_Å³": 11.7, "moment_μB": 1.7, "cell's_moment_μB": 2.0, "moment's_size_in_each_method_μB": {"r²SCAN": 1.7, "PBEsol": 0.5, "RPBE": 1.2}, "atoms_near": "Si -1.67 -1.72 -0.31; Si 1.28 1.49 1.54; Si 1.82 1.22 -1.31; Si -1.32 0.95 -2.11; Si -0.08 -0.34 2.71; Si -0.11 2.64 -0.90; Si -2.25 0.37 1.73; Si 0.10 -0.80 -2.77; Si -1.62 2.54 0.92; Si 2.44 -1.22 1.59; Si 1.17 -2.95 0.37; Si -3.33 1.18 -0.65"}, "moving_most_across_the_top": "the guest", "at_the_end": {"neighbours": {"Si": {"count": 9, "shortest_Å": 2.44, "mean_Å": 2.65}, "W": {"count": 2, "shortest_Å": 3.07, "mean_Å": 3.17}}, "charge_e": 0.89, "volume_Å³": 11.1, "moment_μB": 0.4, "cell's_moment_μB": 0.5, "moment's_size_in_each_method_μB": {"r²SCAN": 0.4, "PBEsol": 0.0, "RPBE": 0.0}}, "jump_Å": 2.57, "neighbours_left_behind": 6, "other_atoms_that_moved_over_1_Å": ["Si 1.1"], "band": [[0.0, 0.0], [0.0, 0.12], [0.1], [0.1, 0.66], [0.1, 1.12], [1.0, 2.36], [1.7, 2.05], [2.2, 1.66], [2.5, 1.46], [2.6, 1.46], [2.6, 1.37]], "moved_with_spin": true, "rise_in_the_cell's_pressure_from_start_to_top_GPa": 0.03, "estimated_change_at_a_relaxed_volume_eV": {"barrier": 0.0}}}, {"hop": 2, "cell": 1, "between_sites_of": "W", "barrier_eV": {"r²SCAN": 2.03, "PBEsol": 2.42, "RPBE": 2.13}, "end_over_start_eV": {"r²SCAN": -1.13, "PBEsol": -1.0, "RPBE": -0.95}, "substitution_energy_eV": {"r²SCAN": -1.02, "PBEsol": -0.93, "RPBE": -0.91}, "binding_to_the_vacancy_eV": {"r²SCAN": -0.07, "PBEsol": -0.07, "RPBE": -0.07}, "activation_over_the_host's_own_atom_eV": {"r²SCAN": -0.22, "PBEsol": 0.06, "RPBE": -0.04}, "barrier_of_the_host's_own_atom_eV": {"r²SCAN": 2.32, "PBEsol": 2.43, "RPBE": 2.23}, "vacancy's_formation_energy_with_no_guest_eV": {"r²SCAN": 2.34, "PBEsol": 2.19, "RPBE": 1.98}, "log10_of_the_hop's_rate_per_s": {"100 °C": {"r²SCAN": -14.6, "PBEsol": -19.7, "RPBE": -15.9, "spread": 5.1}, "400 °C": {"r²SCAN": -2.1, "PBEsol": -4.9, "RPBE": -2.8, "spread": 2.8}}, "in_r²SCAN": {"with_no_vacancy": {"distance_from_the_site_Å": 0.0, "neighbours": {"Si": {"count": 8, "shortest_Å": 2.41, "mean_Å": 2.6}, "W": {"count": 5, "shortest_Å": 2.63, "mean_Å": 2.91}}, "charge_e": 0.88, "volume_Å³": 9.7, "moment_μB": 0.0}, "at_the_start": {"neighbours": {"Si": {"count": 8, "shortest_Å": 2.43, "mean_Å": 2.6}, "W": {"count": 4, "shortest_Å": 2.63, "mean_Å": 2.85}}, "charge_e": 0.88, "volume_Å³": 9.9, "moment_μB": 0.0}, "at_the_top": {"neighbours": {"Si": {"count": 5, "shortest_Å": 2.36, "mean_Å": 2.52}, "W": {"count": 4, "shortest_Å": 3.0, "mean_Å": 3.15}}, "charge_e": 0.89, "volume_Å³": 12.2, "moment_μB": 1.5, "cell's_moment_μB": 1.5, "moment's_size_in_each_method_μB": {"r²SCAN": 1.5, "PBEsol": 0.7, "RPBE": 1.2}, "atoms_near": "Si -2.31 -0.06 0.47; Si 0.67 -0.33 2.24; Si -0.74 0.71 -2.14; Si 1.92 -0.08 -1.50; W 2.88 -0.26 0.80; W -1.41 1.39 2.29; Si -2.17 -1.73 -1.31; W -2.17 2.17 -0.61; Si -0.03 -2.84 1.60; W 1.61 2.10 2.20; Si 0.01 3.09 -1.54; Si -0.42 3.36 0.97"}, "moving_most_across_the_top": "the guest", "at_the_end": {"neighbours": {"Si": {"count": 11, "shortest_Å": 2.48, "mean_Å": 2.65}, "W": {"count": 1, "shortest_Å": 3.44, "mean_Å": 3.44}}, "charge_e": 0.91, "volume_Å³": 10.3, "moment_μB": 0.0}, "jump_Å": 3.07, "neighbours_left_behind": 7, "other_atoms_that_moved_over_1_Å": [], "band": [[0.0, 0.0], [0.0, 0.24], [0.1, 1.14], [0.1, 1.16], [0.0, 0.43], [0.0, 0.11], [0.4, 0.68], [1.4, 2.1], [2.3, 1.24], [2.8, -0.39], [3.1, -0.97]], "moved_with_spin": true, "rise_in_the_cell's_pressure_from_start_to_top_GPa": 0.8, "estimated_change_at_a_relaxed_volume_eV": {"barrier": 0.02}}}, {"hop": 3, "cell": 2, "between_sites_of": "W", "barrier_eV": {"r²SCAN": 1.11, "PBEsol": 1.29, "RPBE": 1.11}, "end_over_start_eV": {"r²SCAN": -0.13, "PBEsol": -0.35, "RPBE": -0.27}, "substitution_energy_eV": {"r²SCAN": -0.84, "PBEsol": -0.72, "RPBE": -0.76}, "binding_to_the_vacancy_eV": {"r²SCAN": -0.21, "PBEsol": -0.24, "RPBE": -0.2}, "activation_over_the_host's_own_atom_eV": {"r²SCAN": -0.1, "PBEsol": -0.07, "RPBE": -0.14}, "barrier_of_the_host's_own_atom_eV": {"r²SCAN": 1.42, "PBEsol": 1.6, "RPBE": 1.46}, "vacancy's_formation_energy_with_no_guest_eV": {"PBEsol": 1.51, "RPBE": 1.26}, "log10_of_the_hop's_rate_per_s": {"100 °C": {"r²SCAN": -2.1, "PBEsol": -4.5, "RPBE": -2.1, "spread": 2.4}, "400 °C": {"r²SCAN": 4.8, "PBEsol": 3.5, "RPBE": 4.8, "spread": 1.3}}, "in_r²SCAN": {"with_no_vacancy": {"distance_from_the_site_Å": 0.1, "neighbours": {"Si": {"count": 6, "shortest_Å": 2.44, "mean_Å": 2.57}, "W": {"count": 6, "shortest_Å": 2.58, "mean_Å": 3.04}}, "charge_e": 0.94, "volume_Å³": 10.5, "moment_μB": 0.0}, "at_the_start": {"neighbours": {"Si": {"count": 6, "shortest_Å": 2.39, "mean_Å": 2.49}, "W": {"count": 5, "shortest_Å": 2.9, "mean_Å": 3.13}}, "charge_e": 0.89, "volume_Å³": 10.7, "moment_μB": 0.0, "atoms_near": "Si 1.05 -0.52 -2.08; Si 0.10 -2.33 0.55; Si -2.38 0.07 -0.46; Si -0.50 2.33 0.73; Si 2.50 -0.25 0.61; Si 0.15 -0.27 2.66; W -2.01 -1.17 1.73; W 1.58 1.74 1.85; W -1.38 -0.60 -2.77; W -1.76 2.31 -1.47; Si 0.67 2.86 -1.55; W -2.05 -2.41 -1.05; Si -2.44 1.61 2.09"}, "at_the_top": {"neighbours": {"Si": {"count": 8, "shortest_Å": 2.48, "mean_Å": 2.75}, "W": {"count": 3, "shortest_Å": 3.18, "mean_Å": 3.34}}, "charge_e": 0.97, "volume_Å³": 12.1, "moment_μB": 1.9, "cell's_moment_μB": 1.9, "moment's_size_in_each_method_μB": {"r²SCAN": 1.9, "PBEsol": 1.2, "RPBE": 1.5}, "atoms_near": "Si -1.32 -1.28 1.67; Si -0.94 -2.30 -0.71; Si 1.97 1.40 0.93; Si 0.45 1.59 -2.09; Si 1.46 -2.28 0.40; Si 2.60 -0.64 -0.89; Si 0.85 -1.31 2.64; Si -0.14 -0.72 -2.99; Si -2.60 1.73 -0.14; W -3.01 -0.79 -0.64; W -1.96 0.91 -2.45; Si -0.74 1.37 2.99; W -2.93 0.57 2.00"}, "moving_most_across_the_top": "the guest", "at_the_end": {"neighbours": {"Si": {"count": 8, "shortest_Å": 2.37, "mean_Å": 2.5}, "W": {"count": 3, "shortest_Å": 3.07, "mean_Å": 3.16}}, "charge_e": 0.82, "volume_Å³": 10.2, "moment_μB": 0.5, "cell's_moment_μB": 0.7, "moment's_size_in_each_method_μB": {"r²SCAN": 0.5, "PBEsol": 0.0, "RPBE": 0.0}}, "jump_Å": 2.76, "neighbours_left_behind": 6, "other_atoms_that_moved_over_1_Å": [], "band": [[0.0, 0.0], [0.1, 0.09], [0.4, 0.36], [0.7, 0.45], [0.9, 0.55], [1.4, 1.01], [1.8, 1.12], [2.3, 0.82], [2.6, 0.2], [2.8, -0.02], [2.8, -0.12]], "moved_with_spin": true, "rise_in_the_cell's_pressure_from_start_to_top_GPa": 0.07, "estimated_change_at_a_relaxed_volume_eV": {"barrier": 0.0}}}, {"hop": 4, "cell": 3, "between_sites_of": "W", "barrier_eV": {"r²SCAN": 1.72, "PBEsol": 1.89, "RPBE": 1.74}, "end_over_start_eV": {"r²SCAN": -0.33, "PBEsol": -0.15, "RPBE": -0.23}, "substitution_energy_eV": {"r²SCAN": -0.63, "PBEsol": -0.6, "RPBE": -0.59}, "binding_to_the_vacancy_eV": {"r²SCAN": -0.06, "PBEsol": -0.05, "RPBE": -0.05}, "activation_over_the_host's_own_atom_eV": {"r²SCAN": -0.78, "PBEsol": -0.54, "RPBE": -0.6}, "barrier_of_the_host's_own_atom_eV": {"r²SCAN": 2.56, "PBEsol": 2.48, "RPBE": 2.4}, "vacancy's_formation_energy_with_no_guest_eV": {"r²SCAN": 1.39, "PBEsol": 1.53, "RPBE": 1.28}, "log10_of_the_hop's_rate_per_s": {"100 °C": {"r²SCAN": -10.3, "PBEsol": -12.7, "RPBE": -10.7, "spread": 2.4}, "400 °C": {"r²SCAN": 0.3, "PBEsol": -1.0, "RPBE": 0.1, "spread": 1.3}}, "in_r²SCAN": {"with_no_vacancy": {"distance_from_the_site_Å": 0.0, "neighbours": {"Si": {"count": 9, "shortest_Å": 2.39, "mean_Å": 2.54}, "W": {"count": 3, "shortest_Å": 3.08, "mean_Å": 3.18}}, "charge_e": 0.85, "volume_Å³": 9.9, "moment_μB": 0.0}, "at_the_start": {"neighbours": {"Si": {"count": 9, "shortest_Å": 2.39, "mean_Å": 2.55}, "W": {"count": 2, "shortest_Å": 3.07, "mean_Å": 3.18}}, "charge_e": 0.84, "volume_Å³": 10.2, "moment_μB": 0.1, "cell's_moment_μB": 0.2, "atoms_near": "Si 1.97 -1.05 0.87; Si -2.17 0.42 -0.96; Si 0.69 0.65 2.23; Si -0.09 -2.40 -0.63; Si 1.34 1.65 -1.32; Si 1.13 -0.65 -2.15; Si -2.18 0.09 1.40; Si -0.68 -2.15 1.68; Si -0.85 2.60 -0.69; W -1.30 -1.23 -2.50; W 2.95 1.28 0.60"}, "at_the_top": {"neighbours": {"Si": {"count": 8, "shortest_Å": 2.27, "mean_Å": 2.6}, "W": {"count": 2, "shortest_Å": 3.0, "mean_Å": 3.09}}, "charge_e": 0.87, "volume_Å³": 11.4, "moment_μB": 1.3, "cell's_moment_μB": 1.5, "moment's_size_in_each_method_μB": {"r²SCAN": 1.3, "PBEsol": 0.6, "RPBE": 0.9}}, "moving_most_across_the_top": "the guest", "at_the_end": {"neighbours": {"Si": {"count": 9, "shortest_Å": 2.4, "mean_Å": 2.59}, "W": {"count": 3, "shortest_Å": 3.34, "mean_Å": 3.39}}, "charge_e": 0.9, "volume_Å³": 10.4, "moment_μB": 0.0}, "jump_Å": 3.02, "neighbours_left_behind": 7, "other_atoms_that_moved_over_1_Å": [], "band": [[0.0, 0.0], [0.1, 0.18], [0.8, 1.53], [1.2, 0.99], [0.3, 1.04], [0.0, -0.02], [0.1, 0.32], [1.5, 1.82], [2.3, 1.35], [2.9, -0.14], [3.0, -0.32]], "band's_warnings": ["neb_end_point"], "moved_with_spin": true, "rise_in_the_cell's_pressure_from_start_to_top_GPa": 0.61, "estimated_change_at_a_relaxed_volume_eV": {"barrier": 0.03}}}], "run_times": ["r²SCAN relaxations and elastic bands in our DFT code, for a hop into a vacancy, 4 runs (107 atoms): 31 to 55 s each on one H200.", "searches for lower electronic states, and single points in r²SCAN, PBEsol and RPBE, in our DFT code, 6 runs (107 to 108 atoms): 21 to 77 s each on one H200.", "a search for paths on the learned potential PET-MAD-S 1.6, 4 runs (107 atoms): 590 to 816 s each on 4 vCPUs (AMD EPYC, Intel Xeon).", "r²SCAN relaxations and elastic bands in our DFT code, for a hop into a vacancy, 4 runs (107 atoms): 73 to 105 s each on one H100.", "searches for lower electronic states, and single points in r²SCAN, PBEsol and RPBE, in our DFT code, 9 runs (107 to 108 atoms): 27 to 70 s each on one H100.", "r²SCAN relaxations in our DFT code, of a guest on the host's site, 4 runs (108 atoms): 216 to 481 s each on 8 vCPUs (AMD EPYC 9755).", "r²SCAN relaxation of an element's crystal in our DFT code, 2 runs (1 atoms): 9 to 10 s each on 8 vCPUs (AMD EPYC).", "PBEsol relaxation of an element's crystal in our DFT code, 2 runs (1 atoms): 7 to 8 s each on 8 vCPUs (AMD EPYC).", "RPBE relaxation of an element's crystal in our DFT code, 2 runs (1 atoms): 8 s each on 8 vCPUs (AMD EPYC)."]}